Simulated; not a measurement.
{"formula": "Hg2Ru2O7", "space_group": "Fd-3m", "property": "relaxed structure and formation energy", "method": {"name": "r²SCAN", "program": "dft", "known_error": "On oxides and halides in our tests, it missed measured formation enthalpies by 0.07 eV per atom and volumes by 1% on average. Its competing phases and elements may have used any of our builds. Put on one zero, their energies agreed within 0.13 meV per atom in nine of ten, but about one magnetic run in fifty ended in another state."}, "notes": ["A learned potential took the relaxation's first steps, and DFT finished it. No distortion of lower symmetry was looked for, except any that an order of spins or orbitals brings, so the crystal may be unstable against one.", "The values with spin–orbit coupling rest on a further run, with no atom moved and the spins started along c. All the others leave it out.", "The hull is built from a list of measured and predicted phases of these elements, in the same method. Most of those were relaxed by a learned potential and then loosely by DFT, which in a few left the potential's cell as it was.", "In our tests the cohesive energies of 22 transition metals missed by 0.4 eV per atom on average, and a compound carries its elements' errors in proportion.", "A label such as O1 counts that element's sites, in the structure's order.", "The formation energy is relative to solid Hg, hcp Ru and O₂ molecules.", "Our list of phases has no other structure of this formula, so none was compared.", "Its gap is called direct or indirect in the zone of the magnetic cell, which is twice as large as the crystal's primitive cell and folds its bands.", "Its band edges weren't searched for again with spin–orbit coupling, so its gap with that may be too wide. Its two gaps alone don't show whether spin–orbit coupling has inverted the bands.", "The magnetic orders were compared without spin–orbit coupling, which is strong on Ru, and can change which is lowest.", "r²SCAN can choose the wrong magnetic order, or give one to a crystal that really has none."], "caution": "Some of these results are doubtful; see the notes after them.", "structure": {"origin_choice": 2, "cell": {"a": 10.225}, "sites": [["Hg", "16c", 0, 0, 0], ["Ru", "16d", 0.5, 0.5, 0.5], ["O", "8a", 0.125, 0.125, 0.125], ["O", "48f", 0.4333, 0.125, 0.125]], "relaxed_in": "r²SCAN", "before_relaxation": {"source": "a measured one from the Crystallography Open Database", "space_group": "Fd-3m", "origin_choice": 2, "cell": {"a": 10.201}, "sites": [["Hg", "16c", 0, 0, 0], ["Ru", "16d", 0.5, 0.5, 0.5], ["O", "8a", 0.125, 0.125, 0.125], ["O", "48f", 0.433, 0.125, 0.125]]}}, "values": {"formation_energy_eV_per_atom": -0.861, "energy_above_hull_meV_per_atom": 0, "cohesive_energy_eV_per_atom": 3.9, "band_gap_eV": 0.08, "gap_is_direct": true, "least_direct_gap_eV": 0.08, "density_g_per_cm3": 8.89, "volume_Å3_per_atom": 12.15, "magnetic_order": "antiferromagnetic", "kind_of_order_is_decided_in_this_method": true, "net_moment_μB_per_formula_unit": 0.0, "formation_energy_with_spin_orbit_eV_per_atom": -0.856, "band_gap_with_spin_orbit_eV": 0.07, "dimensions_of_bonding": 3, "is_polar": false, "nearest_neighbours_Å": {"Ru–O": 1.93, "Hg–O": 2.21}, "neighbours": {"Hg": "8 O (2 at 2.21 and 6 at 2.60 Å, the nearest two 180° apart)", "Ru": "6 O at 1.93 Å [RuO₆ octahedron]", "O1": "4 Hg at 2.21 Å", "O2": "2 Ru at 1.93 Å (139° apart) and 2 Hg at 2.60 Å"}, "shortest_distances_of_other_pairs_Å": {"Hg–Hg": 3.61, "Hg–Ru": 3.61, "Ru–Ru": 3.61}, "lowest_mixture_of_other_formulas": [{"formula": "Ru2O5", "space_group": "C2/c", "share_of_atoms": 0.636, "formation_energy_eV_per_atom": -1.031, "structure_is_from": "Alexandria"}, {"formula": "HgO", "space_group": "Pnma", "share_of_atoms": 0.364, "formation_energy_eV_per_atom": -0.403, "structure_is_from": "the Materials Project"}], "energy_above_that_mixture_meV_per_atom": -59}, "measured": ["Measured at an unlisted temperature: a = 10.201 Å (Klein et al., Journal of Materials Chemistry, 2007; COD 7202579). The relaxed volume is 0.7% larger. In the measured cell, the relaxed fractional coordinates put every atom within 0.01 Å of its measured place.", "The measured magnetic order is antiferromagnetic, in a slightly distorted low-temperature phase, at 1.6 K, by nuclear magnetic resonance, on a powder (Yoshida et al., arXiv:1011.0049, 2010).", "The measured Néel temperature is 108 K, from the heat capacity (Klein et al., Journal of Materials Chemistry, 2007).", "A real order can be non-collinear, or repeat over a longer distance than any of the few arrangements that are calculated.", "Measured: volume 12.06 Å³/atom (293 K, diffraction)."], "notes_on_the_results": {"notes": ["Through its 8 O, Hg shares edges with 6 Hg and 6 Ru. Through its 6 O, Ru shares edges with 6 Hg, and corners with 6 Ru (Ru–O–Ru 139°).", "The relaxed crystal is itself among the listed phases, and the Materials Project or the COD lists a sample in its space group.", "In its magnetic order, a distortion shifts atoms by up to 0.05 Å, which is averaged out in the structure that is given. Before that averaging, Ru has 6 O (2 at 1.91, 2 at 1.93 and 2 at 1.96 Å).", "Without a U, the gap in r²SCAN of a compound with moments on an open d shell can be several times too narrow."]}, "run_times": {"relaxation_and_ground_state": ["r²SCAN single point, 5 runs (spin-polarised): from 4 s (22 atoms, 4×4×4 k-mesh) to 56 s (44 atoms, 245 k-points) on 16 vCPUs, summing to 1.7 min.", "r²SCAN single point, 6 runs (light settings): from 4 s (22 atoms, 5×5×5 k-mesh) to 2.3 min (44 atoms, 64 k-points, spin-polarised) on 4 vCPUs, summing to 4.4 min.", "r²SCAN single point (44 atoms, 245 k-points, spin-polarised): 4 s on one H100 GPU.", "r²SCAN relaxation (22 atoms, 5×5×5 k-mesh, spin-polarised, 5 steps): 4 s on one H100 GPU.", "r²SCAN relaxation, 3 runs (44 atoms, spin-polarised): from 25 s (72 k-points, 2 steps) to 76 s (72 k-points, 6 steps) on 16 vCPUs (AMD EPYC), summing to 2.2 min.", "r²SCAN single point with band energies, 2 runs (44 atoms, 245 k-points, spin-polarised): 47 s (bands at 3 k-points) and 95 s (bands at 66 k-points) on 16 vCPUs (AMD EPYC).", "r²SCAN single point with band energies (44 atoms, 64 k-points, bands at 10 k-points, spin-polarised): 1.8 min on 4 vCPUs (Intel Xeon 6975P-C).", "r²SCAN+SOC single point with band energies (44 atoms, 64 k-points, bands at 10 k-points): 17 min on 16 vCPUs (Intel Xeon).", "Together these used 6.6 vCPU-hours and 8 s of an H100."]}}